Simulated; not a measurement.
{"formula": "Fe5Zn3", "space_group": "Pmm2", "property": "electric field gradients and quadrupole couplings", "method": {"name": "r²SCAN", "program": "dft", "known_error": "In our tests on 74 crystals, none a known magnet or with a U, 83 quadrupole couplings lay typically 10% from the measured ones, but small ones can be far off, and in four salts with nearly degenerate d orbitals Fe's Mössbauer splittings were mostly 1.6 to 3 times too large."}, "notes": ["The gradients are for atoms at rest. Vzz is the tensor's principal value of largest size. A coupling is the size of eQVzz/h, for the isotope's tabulated quadrupole moment Q (Stone, IAEA, INDC(NDS)-0833, 2021). A site's number counts its element's sites in the structure's order.", "The gradients are those of the magnetic state, whose order, uneven filling of the orbitals or slight distortion can give a site a gradient or an asymmetry that the structure's symmetry forbids. Where it makes a site's atoms differ, the largest is given. An NQR line leaves out the hyperfine field of that order, which would split it.", "The remaining notes are on the crystal's structure and ground state.", "r²SCAN puts the magnetic metals Cr, Fe and Co too low in energy beside many of their compounds, so one that has been made can seem unstable, most of all where that element is among its competing phases.", "r²SCAN can give a metal moments that are too large, or that the real one lacks, and can choose the wrong order."], "caution": "Some of these results are doubtful; see the notes after them.", "values": {"sites": {"Fe1": {"Vzz_1e21_V_per_m2": 1.61, "asymmetry": 0.35}, "Fe2": {"Vzz_1e21_V_per_m2": -0.87, "asymmetry": 0.68}, "Fe3": {"Vzz_1e21_V_per_m2": -2.58, "asymmetry": 0.83}, "Fe4": {"Vzz_1e21_V_per_m2": 2.77, "asymmetry": 0.35}, "Zn1": {"Vzz_1e21_V_per_m2": 2.28, "asymmetry": 0.42, "Vzz_axis": "along a", "isotope": "67Zn", "quadrupole_coupling_size_MHz": 6.73, "highest_NQR_line_MHz": 1.96}, "Zn2": {"Vzz_1e21_V_per_m2": -2.4, "asymmetry": 0.77, "Vzz_axis": "at 71° to its shortest bond (to Fe)", "isotope": "67Zn", "quadrupole_coupling_size_MHz": 7.07, "highest_NQR_line_MHz": 1.94}}}, "structure": {"cell": {"a": 3.322, "b": 5.454, "c": 5.528}, "sites": [["Fe", "1a", 0, 0, 0.0031], ["Fe", "1a", 0, 0, 0.4792], ["Fe", "1b", 0, 0.5, 0], ["Fe", "2h", 0.5, 0.2468, 0.2361], ["Zn", "1b", 0, 0.5, 0.484], ["Zn", "2h", 0.5, 0.2466, 0.7424]], "relaxed_in": "r²SCAN", "starting_structure": "a calculated one from the Alexandria database"}, "ground_state": {"method": "r²SCAN", "program": "dft", "energy_above_hull_meV_per_atom": 46, "magnetic_order": "ferromagnetic"}, "notes_on_the_results": {"notes": ["At Fe1, Fe2, Fe3 and Fe4, a coarser mesh of k-points may change the gradient by up to a quarter, or by 0.04 × 10²¹ V/m² where it is small.", "Where the asymmetry is near 1, Vzz's sign and axis say little.", "The remaining notes are on the crystal's structure and ground state.", "The crystal's relaxation moved far from the starting structure.", "Another structure of this formula, one from Alexandria in space group Cmmm, lies 25 meV per atom below the crystal."]}, "run_times": {"this_property": ["r²SCAN single point with electric field gradients, 2 runs (8 atoms, spin-polarised): 2.1 min (1,792 k-points) and 4.8 min (3,872 k-points) on 16 vCPUs (Intel Xeon)."]}}